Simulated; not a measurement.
{"series": "on amorphous Ta₂O₅ with 4.7 OH per nm²: Zr(NMe₂)₄ loses one NMe₂ after another, the first as it arrives from the gas", "what_changes": "the number of ligands already lost", "about": "These values are gathered from the members' own records, and the series may have further members that aren't given here. A pair of members is compared in the methods that have both. The methods disagree on it if two put it in opposite orders, each by more than any stated margin, and it's otherwise too close to tell if one is within that margin. Signs are counted likewise. A percentage is null where the mean size is within the margin. Agreement between methods doesn't show that they're right.", "quantities": [{"quantity": "the barrier from the lowest earlier minimum on the surface to the saddle, in eV", "methods_and_checks": ["Plane-wave PAW DFT on slabs in the DFT code, with no zero-point terms. A learned potential proposed the structures, r²SCAN+rVV10 converged them, and any other method is a single point on those. This sort of step missed our check against measurements. Against 4 measured apparent activation energies, of silanes with silica's OH and of water with Al–CH₃, with zero-point terms added, r²SCAN+rVV10 was off by 0.27 eV on average (31% of their mean size), and too low in 2. On the same structures the error was 0.26 eV (30%) in HSE06-D3(BJ), 0.28 eV (33%) in rev-vdW-DF2, 0.48 eV (56%) in RPBE. Of 5 differences over 0.3 eV between those cases, r²SCAN+rVV10 had the right sign in 3, and was off by 0.45 eV (55%) on average. One reference was measured in supercritical CO₂, and one is our slope through two measured rates. No barrier of a metal precursor, or on a nitride, was checked. As a rough test of energies, one molecule's ligand exchanges in r²SCAN+rVV10 released this share of a whole cycle's measured heat, which includes the film's condensation: 72% for Al₂O₃. RPBE has no dispersion term, so can put a state that dispersion binds, as it does a large adsorbed molecule, far too high. The methods' agreement is therefore also counted without it."], "members": [{"member": "0", "note": "Its own record lists a doubt. It lies at whichever site of one amorphous patch its own search chose, so a difference from another member can be that of their sites.", "r²SCAN+rVV10": 0.03, "HSE06-D3(BJ)": 0.08, "rev-vdW-DF2": 0.05, "RPBE": 0.14, "ωB97M-V": 0.06}, {"member": "1", "note": "Its own record lists a doubt. A ligand on its prepared surface had taken a further hydrogen. It lies at whichever site of one amorphous patch its own search chose, so a difference from another member can be that of their sites. Its saddle is very loose, or another motion's.", "r²SCAN+rVV10": 0.6, "HSE06-D3(BJ)": 0.47, "rev-vdW-DF2": 0.52, "RPBE": 0.1, "ωB97M-V": 0.61}], "agreement": {"margin": 0.03, "all methods but RPBE": {"on_each_member's_sign": {"agree": 1, "disagree": 0, "too_close_to_tell": 1}, "on_each_pair's_order": {"agree": 1, "disagree": 0}}, "all methods": {"on_each_member's_sign": {"agree": 1, "disagree": 0, "too_close_to_tell": 1}, "on_each_pair's_order": {"agree": 0, "disagree": 1}}, "HSE06-D3(BJ) against r²SCAN+rVV10": {"on_each_member's_sign": {"agree": 1, "disagree": 0, "too_close_to_tell": 1}, "on_each_pair's_order": {"agree": 1, "disagree": 0}, "mean_difference": -0.04, "mean_absolute_difference_as_percent_of_the_mean_size": 28.6, "mean_absolute_difference_in_changes_between_members_as_percent_of_their_mean_size": 31.6}, "rev-vdW-DF2 against r²SCAN+rVV10": {"on_each_member's_sign": {"agree": 1, "disagree": 0, "too_close_to_tell": 1}, "on_each_pair's_order": {"agree": 1, "disagree": 0}, "mean_difference": -0.03, "mean_absolute_difference_as_percent_of_the_mean_size": 15.9, "mean_absolute_difference_in_changes_between_members_as_percent_of_their_mean_size": 17.5}, "ωB97M-V against r²SCAN+rVV10": {"on_each_member's_sign": {"agree": 1, "disagree": 0, "too_close_to_tell": 1}, "on_each_pair's_order": {"agree": 1, "disagree": 0}, "mean_difference": 0.02, "mean_absolute_difference_as_percent_of_the_mean_size": 6.3, "mean_absolute_difference_in_changes_between_members_as_percent_of_their_mean_size": 3.5}, "RPBE against r²SCAN+rVV10": {"on_each_member's_sign": {"agree": 1, "disagree": 0, "too_close_to_tell": 1}, "on_each_pair's_order": {"agree": 0, "disagree": 1}, "mean_difference": -0.195, "mean_absolute_difference_as_percent_of_the_mean_size": 96.8, "mean_absolute_difference_in_changes_between_members_as_percent_of_their_mean_size": 107.0}}}, {"quantity": "the largest rise on the whole way from the reactants to the products, any desorption included, in eV", "methods_and_checks": ["Plane-wave PAW DFT on slabs in the DFT code, with no zero-point terms. A learned potential proposed the structures, r²SCAN+rVV10 converged them, and any other method is a single point on those. This sort of step missed our check against measurements. Against 4 measured apparent activation energies, of silanes with silica's OH and of water with Al–CH₃, with zero-point terms added, r²SCAN+rVV10 was off by 0.27 eV on average (31% of their mean size), and too low in 2. On the same structures the error was 0.26 eV (30%) in HSE06-D3(BJ), 0.28 eV (33%) in rev-vdW-DF2, 0.48 eV (56%) in RPBE. Of 5 differences over 0.3 eV between those cases, r²SCAN+rVV10 had the right sign in 3, and was off by 0.45 eV (55%) on average. One reference was measured in supercritical CO₂, and one is our slope through two measured rates. No barrier of a metal precursor, or on a nitride, was checked. As a rough test of energies, one molecule's ligand exchanges in r²SCAN+rVV10 released this share of a whole cycle's measured heat, which includes the film's condensation: 72% for Al₂O₃. RPBE has no dispersion term, so can put a state that dispersion binds, as it does a large adsorbed molecule, far too high. The methods' agreement is therefore also counted without it."], "members": [{"member": "0", "note": "Its own record lists a doubt. It lies at whichever site of one amorphous patch its own search chose, so a difference from another member can be that of their sites.", "r²SCAN+rVV10": 0.41, "HSE06-D3(BJ)": 0.32, "rev-vdW-DF2": 0.35, "RPBE": 0.47, "ωB97M-V": 0.47}, {"member": "1", "note": "Its own record lists a doubt. A ligand on its prepared surface had taken a further hydrogen. It lies at whichever site of one amorphous patch its own search chose, so a difference from another member can be that of their sites.", "r²SCAN+rVV10": 1.18, "HSE06-D3(BJ)": 1.05, "rev-vdW-DF2": 0.99, "RPBE": 0.1, "ωB97M-V": 1.21}], "agreement": {"margin": 0.03, "all methods but RPBE": {"on_each_member's_sign": {"agree": 2, "disagree": 0}, "on_each_pair's_order": {"agree": 1, "disagree": 0}}, "all methods": {"on_each_member's_sign": {"agree": 2, "disagree": 0}, "on_each_pair's_order": {"agree": 0, "disagree": 1}}, "HSE06-D3(BJ) against r²SCAN+rVV10": {"on_each_member's_sign": {"agree": 2, "disagree": 0}, "on_each_pair's_order": {"agree": 1, "disagree": 0}, "mean_difference": -0.11, "mean_absolute_difference_as_percent_of_the_mean_size": 13.8, "mean_absolute_difference_in_changes_between_members_as_percent_of_their_mean_size": 5.2}, "rev-vdW-DF2 against r²SCAN+rVV10": {"on_each_member's_sign": {"agree": 2, "disagree": 0}, "on_each_pair's_order": {"agree": 1, "disagree": 0}, "mean_difference": -0.125, "mean_absolute_difference_as_percent_of_the_mean_size": 15.7, "mean_absolute_difference_in_changes_between_members_as_percent_of_their_mean_size": 16.9}, "ωB97M-V against r²SCAN+rVV10": {"on_each_member's_sign": {"agree": 2, "disagree": 0}, "on_each_pair's_order": {"agree": 1, "disagree": 0}, "mean_difference": 0.045, "mean_absolute_difference_as_percent_of_the_mean_size": 5.7, "mean_absolute_difference_in_changes_between_members_as_percent_of_their_mean_size": 3.9}, "RPBE against r²SCAN+rVV10": {"on_each_member's_sign": {"agree": 2, "disagree": 0}, "on_each_pair's_order": {"agree": 0, "disagree": 1}, "mean_difference": -0.51, "mean_absolute_difference_as_percent_of_the_mean_size": 71.7, "mean_absolute_difference_in_changes_between_members_as_percent_of_their_mean_size": 148.1}}}, {"quantity": "the reaction energy, in eV", "methods_and_checks": ["Plane-wave PAW DFT on slabs in the DFT code, with no zero-point terms. A learned potential proposed the structures, r²SCAN+rVV10 converged them, and any other method is a single point on those. This sort of step missed our check against measurements. Against 4 measured apparent activation energies, of silanes with silica's OH and of water with Al–CH₃, with zero-point terms added, r²SCAN+rVV10 was off by 0.27 eV on average (31% of their mean size), and too low in 2. On the same structures the error was 0.26 eV (30%) in HSE06-D3(BJ), 0.28 eV (33%) in rev-vdW-DF2, 0.48 eV (56%) in RPBE. Of 5 differences over 0.3 eV between those cases, r²SCAN+rVV10 had the right sign in 3, and was off by 0.45 eV (55%) on average. One reference was measured in supercritical CO₂, and one is our slope through two measured rates. No barrier of a metal precursor, or on a nitride, was checked. As a rough test of energies, one molecule's ligand exchanges in r²SCAN+rVV10 released this share of a whole cycle's measured heat, which includes the film's condensation: 72% for Al₂O₃. RPBE has no dispersion term, so can put a state that dispersion binds, as it does a large adsorbed molecule, far too high. The methods' agreement is therefore also counted without it."], "members": [{"member": "0", "note": "Its own record lists a doubt. It lies at whichever site of one amorphous patch its own search chose, so a difference from another member can be that of their sites.", "r²SCAN+rVV10": -1.78, "HSE06-D3(BJ)": -1.88, "rev-vdW-DF2": -1.56, "RPBE": -0.58, "ωB97M-V": -1.74}, {"member": "1", "note": "Its own record lists a doubt. A ligand on its prepared surface had taken a further hydrogen. It lies at whichever site of one amorphous patch its own search chose, so a difference from another member can be that of their sites.", "r²SCAN+rVV10": 1.16, "HSE06-D3(BJ)": 1.03, "rev-vdW-DF2": 0.97, "RPBE": -0.53, "ωB97M-V": 1.17}], "agreement": {"margin": 0.03, "all methods but RPBE": {"on_each_member's_sign": {"agree": 2, "disagree": 0}, "on_each_pair's_order": {"agree": 1, "disagree": 0}}, "all methods": {"on_each_member's_sign": {"agree": 1, "disagree": 1}, "on_each_pair's_order": {"agree": 1, "disagree": 0}}, "HSE06-D3(BJ) against r²SCAN+rVV10": {"on_each_member's_sign": {"agree": 2, "disagree": 0}, "on_each_pair's_order": {"agree": 1, "disagree": 0}, "mean_difference": -0.115, "mean_absolute_difference_as_percent_of_the_mean_size": 7.8, "mean_absolute_difference_in_changes_between_members_as_percent_of_their_mean_size": 1.0}, "rev-vdW-DF2 against r²SCAN+rVV10": {"on_each_member's_sign": {"agree": 2, "disagree": 0}, "on_each_pair's_order": {"agree": 1, "disagree": 0}, "mean_difference": 0.015, "mean_absolute_difference_as_percent_of_the_mean_size": 13.9, "mean_absolute_difference_in_changes_between_members_as_percent_of_their_mean_size": 13.9}, "ωB97M-V against r²SCAN+rVV10": {"on_each_member's_sign": {"agree": 2, "disagree": 0}, "on_each_pair's_order": {"agree": 1, "disagree": 0}, "mean_difference": 0.025, "mean_absolute_difference_as_percent_of_the_mean_size": 1.7, "mean_absolute_difference_in_changes_between_members_as_percent_of_their_mean_size": 1.0}, "RPBE against r²SCAN+rVV10": {"on_each_member's_sign": {"agree": 1, "disagree": 1}, "on_each_pair's_order": {"agree": 1, "disagree": 0}, "mean_difference": -0.245, "mean_absolute_difference_as_percent_of_the_mean_size": 98.3, "mean_absolute_difference_in_changes_between_members_as_percent_of_their_mean_size": 98.3}}}]}